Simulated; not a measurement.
{"formula": "Nb3Al", "space_group": "Pm-3n", "property": "sound speeds, the Debye temperature, and rough estimates of the thermal conductivity", "method": {"name": "Christoffel's equation for sound, starting from the crystal as relaxed in r²SCAN+D3", "program": "dft", "run_in": "r²SCAN+D3", "by_quantity": ["Debye temperature, longitudinal speed of sound, transverse speed of sound: r²SCAN+D3, from the elastic constants"], "in_general": "The elastic constants, from strained cells in the ground state's own method, give the speeds and the Debye temperature. Cahill's model gives the conductivity of a glass, and Slack's formula a rough one for the crystal, with no scattering calculated and the anharmonicity guessed from Poisson's ratio. In our test on 51 measured crystals, with r²SCAN's elastic constants, Slack's was typically off by a factor of 2.6, either way. The ground state's own program gives the stresses. Our own scripts fit the elastic constants to them, and apply the published formulas."}, "structure": {"cell": {"a": 5.155}, "sites": [["Nb", "6c", 0.25, 0, 0.5], ["Al", "2a", 0, 0, 0]], "relaxed_in": "r²SCAN+D3", "starting_structure": "a calculated one from the Materials Project"}, "values": {"longitudinal_sound_speed_of_a_polycrystal_in_km/s": 5.47, "shear_sound_speed_of_a_polycrystal_in_km/s": 2.22, "Debye_mean_of_the_sound_speeds_in_km/s": 2.43, "highest_sound_speed_in_any_direction_in_km/s": 6.09, "lowest_sound_speed_in_any_direction_in_km/s": 1.7, "acoustic_impedance_of_a_polycrystal_in_MRayl": 40.6, "Debye_temperature_from_the_elastic_constants_in_K": 280, "least_lattice_thermal_conductivity_at_300_K_by_Cahill's_model_in_W/(m_K)": 0.75, "lattice_thermal_conductivity_at_300_K_by_Slack's_formula_in_W/(m_K)": null}, "notes_on_the_results": {"notes": ["Sound, from the elastic constants by the DFT code's r²SCAN+D3: in a polycrystal 5.47 km/s lengthwise and 2.22 in shear, from a bulk modulus of 173 GPa, a shear modulus of 36.6 GPa and a density of 7.41 g/cm³. Its acoustic impedance is 40.6 MRayl.", "The three waves' speeds in km/s are 6.09, 1.70 and 1.70 along a. Over all directions they range from 1.70 to 6.09.", "Debye temperature: 280 K, from a mean speed of 2.43 km/s, which is over the single crystal's directions and weights the slowest waves most.", "Cahill's model gives 0.75 W/(m K) at 300 K for the conductivity that its lattice would have as a glass, which is roughly the least that it could have.", "In r²SCAN+D3 it is a metal, whose electrons carry and scatter heat, so Slack's estimate is left out."]}, "run_times": {"this_calculation": ["r²SCAN+D3 relaxation in a fixed cell for the elastic constants, 2 runs (8 atoms, 13×13×13 k-mesh): 52 s (5 steps) and 86 s (7 steps) on 16 vCPUs."]}}